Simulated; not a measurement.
{"series": "The ions of CoMe(CO)ₙ, in the gas", "what_changes": "the number of CO ligands, n", "about": "These values are gathered from the members' own records, and the series may have further members that aren't given here. A pair of members is compared in the methods that have both. The methods disagree on it if two put it in opposite orders, each by more than any stated margin, and it's otherwise too close to tell if one is within that margin. Signs are counted likewise. A percentage is null where the mean size is within the margin. Agreement between methods doesn't show that they're right.", "quantities": [{"quantity": "the vertical ionisation energy, in eV", "methods_and_checks": ["Single points in PySCF, in a triple-zeta basis with diffuse functions (quadruple zeta for CCSD(T)), on ωB97X-D3(BJ) structures, with a shared spin–orbit shift and, unless the value is vertical, zero-point energy. A member may never have been made. The check that follows covers only the members that are marked as within it. On 24 measured vertical ionisation energies of transition metals' compounds (d⁰ and d¹⁰ halides and oxides, metallocenes and two carbonyls), ωB97M-V is off by a mean of 0.22 eV (2.3%), which passes the limit of 5% that was set beforehand, as do its trends."], "members": [{"member": "CoMe", "note": "In the reference determinant of CCSD(T), CoMe is a mixture of spins (⟨S²⟩ is 2.45, against 2.00 for a pure triplet), which makes CCSD(T) and B2GP-PLYP-D3(BJ) less sure. In B2GP-PLYP-D3(BJ), CoMe slid away from the electronic state that it started in.", "ωB97M-V": 7.63, "PBE0-D3(BJ)": 7.48, "r²SCAN-D4": 7.68, "B2GP-PLYP-D3(BJ)": 7.16, "CCSD(T)": 7.51}, {"member": "CoMe(CO)", "ωB97M-V": 8.37, "PBE0-D3(BJ)": 8.38, "r²SCAN-D4": 8.61, "B2GP-PLYP-D3(BJ)": 8.89, "CCSD(T)": 8.46}, {"member": "CoMe(CO)2", "note": "In ωB97M-V, CoMe(CO)2⁺ at the neutral's structure is a mixture of spins (⟨S²⟩ is 1.45, against 0.75 for a pure doublet), and no energy is corrected for that.", "ωB97M-V": 8.17, "PBE0-D3(BJ)": 8.27, "r²SCAN-D4": 8.35, "B2GP-PLYP-D3(BJ)": 8.28, "CCSD(T)": 8.33}, {"member": "CoMe(CO)3", "note": "ωB97M-V is 0.49 eV from CCSD(T) for this value, so the main value is unsure. CCSD(T) is unsure, since its triples move it by 0.69 eV for this value. Its own record has more doubts.", "ωB97M-V": 7.48, "PBE0-D3(BJ)": 7.59, "r²SCAN-D4": 7.94, "B2GP-PLYP-D3(BJ)": 8.58, "CCSD(T)": 7.97}, {"member": "CoMe(CO)4", "note": "The double hybrid lies 0.92 eV outside the other functionals' range for this value. Either side may be wrong, as where one determinant describes a species badly. In the reference determinant of B2GP-PLYP-D3(BJ), CoMe(CO)4⁺ at the neutral's structure is a mixture of spins (⟨S²⟩ is 0.94, against 0.75 for a pure doublet), which makes B2GP-PLYP-D3(BJ) less sure.", "ωB97M-V": 8.25, "PBE0-D3(BJ)": 8.4, "r²SCAN-D4": 8.73, "B2GP-PLYP-D3(BJ)": 9.65}], "agreement": {"margin": 0.05, "all methods": {"on_each_member's_sign": {"agree": 5, "disagree": 0}, "on_each_pair's_order": {"agree": 7, "disagree": 3}}, "PBE0-D3(BJ) against ωB97M-V": {"on_each_member's_sign": {"agree": 5, "disagree": 0}, "on_each_pair's_order": {"agree": 8, "disagree": 1, "too_close_to_tell": 1}, "mean_difference": 0.044, "mean_absolute_difference_as_percent_of_the_mean_size": 1.3, "mean_absolute_difference_in_changes_between_members_as_percent_of_their_mean_size": 29.2}, "r²SCAN-D4 against ωB97M-V": {"on_each_member's_sign": {"agree": 5, "disagree": 0}, "on_each_pair's_order": {"agree": 8, "disagree": 2}, "mean_difference": 0.282, "mean_absolute_difference_as_percent_of_the_mean_size": 3.5, "mean_absolute_difference_in_changes_between_members_as_percent_of_their_mean_size": 47.5}, "B2GP-PLYP-D3(BJ) against ωB97M-V": {"on_each_member's_sign": {"agree": 5, "disagree": 0}, "on_each_pair's_order": {"agree": 7, "disagree": 3}, "mean_difference": 0.532, "mean_absolute_difference_as_percent_of_the_mean_size": 9.0, "mean_absolute_difference_in_changes_between_members_as_percent_of_their_mean_size": 197.1}, "CCSD(T) against ωB97M-V": {"on_each_member's_sign": {"agree": 4, "disagree": 0}, "on_each_pair's_order": {"agree": 5, "disagree": 1}, "mean_difference": 0.155, "mean_absolute_difference_as_percent_of_the_mean_size": 2.7, "mean_absolute_difference_in_changes_between_members_as_percent_of_their_mean_size": 59.2}}}, {"quantity": "the adiabatic ionisation energy, in eV", "methods_and_checks": ["Single points in PySCF, in a triple-zeta basis with diffuse functions (quadruple zeta for CCSD(T)), on ωB97X-D3(BJ) structures, with a shared spin–orbit shift and, unless the value is vertical, zero-point energy. A member may never have been made. Each ion has the lowest form that any start reached. Other isomers weren't searched for, and may lie lower. The check that follows covers only the members that are marked as within it. On 23 measured adiabatic ionisation energies of transition metals' compounds (small oxides, carbonyls, Cp compounds and three monofluorides), ωB97M-V is off by a mean of 0.22 eV (2.9%), which passes the limit of 5% that was set beforehand, as do its trends."], "members": [{"member": "CoMe", "note": "In the reference determinant of CCSD(T), CoMe is a mixture of spins (⟨S²⟩ is 2.45, against 2.00 for a pure triplet), which makes CCSD(T) and B2GP-PLYP-D3(BJ) less sure. In B2GP-PLYP-D3(BJ), CoMe slid away from the electronic state that it started in.", "ωB97M-V": 7.62, "PBE0-D3(BJ)": 7.46, "r²SCAN-D4": 7.65, "B2GP-PLYP-D3(BJ)": 7.15, "CCSD(T)": 7.49}, {"member": "CoMe(CO)", "ωB97M-V": 7.73, "PBE0-D3(BJ)": 7.82, "r²SCAN-D4": 8.11, "B2GP-PLYP-D3(BJ)": 8.36, "CCSD(T)": 7.96}, {"member": "CoMe(CO)2", "note": "The quartet of CoMe(CO)2⁺ lies too close to its doublet to be sure of its spin. In the reference determinant of CCSD(T), CoMe(CO)2⁺ is a mixture of spins (⟨S²⟩ is 1.10, against 0.75 for a pure doublet), which makes CCSD(T) and B2GP-PLYP-D3(BJ) less sure.", "ωB97M-V": 7.52, "PBE0-D3(BJ)": 7.66, "r²SCAN-D4": 7.71, "B2GP-PLYP-D3(BJ)": 7.68, "CCSD(T)": 7.51}, {"member": "CoMe(CO)3", "note": "ωB97M-V is 0.68 eV from CCSD(T) for this value, so the main value is unsure. CCSD(T) is unsure, since its triples move it by 0.89 eV for this value. Its own record has more doubts.", "ωB97M-V": 7.05, "PBE0-D3(BJ)": 7.3, "r²SCAN-D4": 7.81, "B2GP-PLYP-D3(BJ)": 8.45, "CCSD(T)": 7.73}, {"member": "CoMe(CO)4", "note": "The double hybrid lies 0.98 eV outside the other functionals' range for this value. Either side may be wrong, as where one determinant describes a species badly. In the reference determinant of B2GP-PLYP-D3(BJ), CoMe(CO)4⁺ is a mixture of spins (⟨S²⟩ is 0.94, against 0.75 for a pure doublet), which makes B2GP-PLYP-D3(BJ) less sure.", "ωB97M-V": 7.34, "PBE0-D3(BJ)": 7.63, "r²SCAN-D4": 8.17, "B2GP-PLYP-D3(BJ)": 9.15}], "agreement": {"margin": 0.05, "all methods": {"on_each_member's_sign": {"agree": 5, "disagree": 0}, "on_each_pair's_order": {"agree": 3, "disagree": 7}}, "PBE0-D3(BJ) against ωB97M-V": {"on_each_member's_sign": {"agree": 5, "disagree": 0}, "on_each_pair's_order": {"agree": 7, "disagree": 2, "too_close_to_tell": 1}, "mean_difference": 0.122, "mean_absolute_difference_as_percent_of_the_mean_size": 2.5, "mean_absolute_difference_in_changes_between_members_as_percent_of_their_mean_size": 64.6}, "r²SCAN-D4 against ωB97M-V": {"on_each_member's_sign": {"agree": 5, "disagree": 0}, "on_each_pair's_order": {"agree": 4, "disagree": 6}, "mean_difference": 0.438, "mean_absolute_difference_as_percent_of_the_mean_size": 5.9, "mean_absolute_difference_in_changes_between_members_as_percent_of_their_mean_size": 132.3}, "B2GP-PLYP-D3(BJ) against ωB97M-V": {"on_each_member's_sign": {"agree": 5, "disagree": 0}, "on_each_pair's_order": {"agree": 3, "disagree": 7}, "mean_difference": 0.706, "mean_absolute_difference_as_percent_of_the_mean_size": 12.0, "mean_absolute_difference_in_changes_between_members_as_percent_of_their_mean_size": 353.7}, "CCSD(T) against ωB97M-V": {"on_each_member's_sign": {"agree": 4, "disagree": 0}, "on_each_pair's_order": {"agree": 3, "disagree": 2, "too_close_to_tell": 1}, "mean_difference": 0.193, "mean_absolute_difference_as_percent_of_the_mean_size": 3.5, "mean_absolute_difference_in_changes_between_members_as_percent_of_their_mean_size": 124.8}}}, {"quantity": "the adiabatic electron affinity, in eV", "methods_and_checks": ["Single points in PySCF, in a triple-zeta basis with diffuse functions (quadruple zeta for CCSD(T)), on ωB97X-D3(BJ) structures, with a shared spin–orbit shift and, unless the value is vertical, zero-point energy. A member may never have been made. Each ion has the lowest form that any start reached. Other isomers weren't searched for, and may lie lower. The check that follows covers only the members that are marked as within it. On 36 measured adiabatic electron affinities of transition metals' compounds (mostly oxides and carbonyls, with only two halides), ωB97M-V is off by a mean of 0.20 eV (9.8%), which passes the limit of 12% that was set beforehand, as do its trends."], "members": [{"member": "CoMe", "note": "The methods disagree on the spin of CoMe⁻: the doublet is lower in B2GP-PLYP-D3(BJ), by up to 0.17 eV. The relaxed CoMe⁻ is taken as the quartet in every method. In the reference determinant of CCSD(T), CoMe is a mixture of spins (⟨S²⟩ is 2.45, against 2.00 for a pure triplet), which makes CCSD(T) and B2GP-PLYP-D3(BJ) less sure. Its own record has more doubts.", "ωB97M-V": 0.51, "PBE0-D3(BJ)": 0.61, "r²SCAN-D4": 0.67, "B2GP-PLYP-D3(BJ)": 0.73, "CCSD(T)": 0.66}, {"member": "CoMe(CO)", "note": "The double hybrid lies 0.71 eV outside the other functionals' range for this value. Either side may be wrong, as where one determinant describes a species badly. In ωB97M-V, CoMe(CO)⁻ is a mixture of spins (⟨S²⟩ is 1.04, against 0.75 for a pure doublet), and no energy is corrected for that.", "ωB97M-V": 1.04, "PBE0-D3(BJ)": 1.07, "r²SCAN-D4": 1.38, "B2GP-PLYP-D3(BJ)": 0.33, "CCSD(T)": 1.37}, {"member": "CoMe(CO)2", "note": "ωB97M-V is 0.49 eV from CCSD(T) for this value, so the main value is unsure. In ωB97M-V, CoMe(CO)2⁻ is a mixture of spins (⟨S²⟩ is 1.13, against 0.75 for a pure doublet), and no energy is corrected for that.", "ωB97M-V": 1.09, "PBE0-D3(BJ)": 1.29, "r²SCAN-D4": 1.7, "B2GP-PLYP-D3(BJ)": 1.0, "CCSD(T)": 1.58}, {"member": "CoMe(CO)3", "note": "The double hybrid lies 1.10 eV outside the other functionals' range for this value. Either side may be wrong, as where one determinant describes a species badly. The triplet of CoMe(CO)3 lies too close to its singlet to be sure of its spin. Its own record has more doubts.", "ωB97M-V": 1.47, "PBE0-D3(BJ)": 1.64, "r²SCAN-D4": 1.81, "B2GP-PLYP-D3(BJ)": 0.38, "CCSD(T)": 1.41}, {"member": "CoMe(CO)4", "note": "CoMe(CO)4⁻ has 1 stretched or broken Co–C bond (2.88 Å) and 1 new C–C contact at a bonding distance (1.55 Å). So this value isn't comparable with an intact ion's. The double hybrid lies 1.46 eV outside the other functionals' range for this value. Either side may be wrong, as where one determinant describes a species badly. In the reference determinant of B2GP-PLYP-D3(BJ), CoMe(CO)4⁻ is a mixture of spins (⟨S²⟩ is 1.38, against 0.75 for a pure doublet), which makes B2GP-PLYP-D3(BJ) less sure.", "ωB97M-V": 0.96, "PBE0-D3(BJ)": 1.32, "r²SCAN-D4": 1.4, "B2GP-PLYP-D3(BJ)": -0.5}], "agreement": {"margin": 0.05, "all methods": {"on_each_member's_sign": {"agree": 4, "disagree": 1}, "on_each_pair's_order": {"agree": 2, "disagree": 5, "too_close_to_tell": 3}}, "PBE0-D3(BJ) against ωB97M-V": {"on_each_member's_sign": {"agree": 5, "disagree": 0}, "on_each_pair's_order": {"agree": 7, "disagree": 1, "too_close_to_tell": 2}, "mean_difference": 0.172, "mean_absolute_difference_as_percent_of_the_mean_size": 17.0, "mean_absolute_difference_in_changes_between_members_as_percent_of_their_mean_size": 37.1}, "r²SCAN-D4 against ωB97M-V": {"on_each_member's_sign": {"agree": 5, "disagree": 0}, "on_each_pair's_order": {"agree": 8, "disagree": 0, "too_close_to_tell": 2}, "mean_difference": 0.378, "mean_absolute_difference_as_percent_of_the_mean_size": 37.3, "mean_absolute_difference_in_changes_between_members_as_percent_of_their_mean_size": 48.8}, "B2GP-PLYP-D3(BJ) against ωB97M-V": {"on_each_member's_sign": {"agree": 4, "disagree": 1}, "on_each_pair's_order": {"agree": 4, "disagree": 4, "too_close_to_tell": 2}, "mean_difference": -0.626, "mean_absolute_difference_as_percent_of_the_mean_size": 70.4, "mean_absolute_difference_in_changes_between_members_as_percent_of_their_mean_size": 212.7}, "CCSD(T) against ωB97M-V": {"on_each_member's_sign": {"agree": 4, "disagree": 0}, "on_each_pair's_order": {"agree": 3, "disagree": 1, "too_close_to_tell": 2}, "mean_difference": 0.228, "mean_absolute_difference_as_percent_of_the_mean_size": 25.1, "mean_absolute_difference_in_changes_between_members_as_percent_of_their_mean_size": 62.5}}}, {"quantity": "the peak of the total cross section for ionisation by electrons, in Å²", "methods_and_checks": ["The binary-encounter-Bethe (BEB) model, on PySCF's Hartree–Fock orbitals with its threshold moved to DFT's ionisation energy, or on G₀W₀'s levels from ωB97X-D3(BJ). Both have core potentials beyond Ne. On 1 measured peak cross section of a transition metal's compound, BEB on Hartree–Fock's levels is off by 0.30 Å² (2.0%), but that is too few to judge."], "members": [{"member": "CoMe", "note": "Hartree–Fock's electronic state is only partly like DFT's, so the sum on its levels is rougher than usual. In the reference determinant of CCSD(T), CoMe is a mixture of spins (⟨S²⟩ is 2.45, against 2.00 for a pure triplet), which makes CCSD(T) and B2GP-PLYP-D3(BJ) less sure. Its own record has more doubts.", "BEB on Hartree–Fock's levels": 6.4, "BEB on G₀W₀'s levels": 8.08}, {"member": "CoMe(CO)", "BEB on Hartree–Fock's levels": 9.04, "BEB on G₀W₀'s levels": 10.7}, {"member": "CoMe(CO)2", "BEB on Hartree–Fock's levels": 10.9, "BEB on G₀W₀'s levels": 13.4}, {"member": "CoMe(CO)3", "note": "The triplet of CoMe(CO)3 lies too close to its singlet to be sure of its spin.", "BEB on Hartree–Fock's levels": 13.7, "BEB on G₀W₀'s levels": 16.5}, {"member": "CoMe(CO)4", "BEB on Hartree–Fock's levels": 15.8, "BEB on G₀W₀'s levels": 18.8}], "agreement": {"BEB on G₀W₀'s levels against BEB on Hartree–Fock's levels": {"on_each_member's_sign": {"agree": 5, "disagree": 0}, "on_each_pair's_order": {"agree": 10, "disagree": 0}, "mean_difference": 2.33, "mean_absolute_difference_as_percent_of_the_mean_size": 20.8, "mean_absolute_difference_in_changes_between_members_as_percent_of_their_mean_size": 16.2}}}, {"quantity": "the mean static electronic polarisability, in Å³", "methods_and_checks": ["ωB97M-V without its VV10 term, in PySCF, with all electrons in x2c-TZVPPall and diffuse functions. The polarisability is the electronic part alone, from the dipole in small static fields. The check that follows covers only the members that are marked as within it. On 16 measured polarisabilities (of hydrides, halides, three metallocenes and OsO4), ωB97M-V is off by a mean of 0.31 Å³ (3.6%), which passes the limit of 6% that was set beforehand, as do its trends."], "members": [{"member": "CoMe", "note": "In the reference determinant of CCSD(T), CoMe is a mixture of spins (⟨S²⟩ is 2.45, against 2.00 for a pure triplet), which makes CCSD(T) and B2GP-PLYP-D3(BJ) less sure. In B2GP-PLYP-D3(BJ), CoMe slid away from the electronic state that it started in.", "ωB97M-V": 8.63}, {"member": "CoMe(CO)", "ωB97M-V": 8.88}, {"member": "CoMe(CO)2", "ωB97M-V": 11.2}, {"member": "CoMe(CO)3", "note": "The triplet of CoMe(CO)3 lies too close to its singlet to be sure of its spin.", "ωB97M-V": 13.3}, {"member": "CoMe(CO)4", "ωB97M-V": 15.2}]}]}